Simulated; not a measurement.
{"formula": "VOBrCl", "space_group": "C2", "property": "relaxed structure and formation energy", "method": {"name": "r²SCAN+U+rVV10 (U = 1 eV on V)", "program": "dft", "known_error": "On oxides and halides with a U in our tests, it missed measured formation enthalpies by 0.03 eV per atom and volumes by 2% on average. Its competing phases and elements may have used any of our builds. Put on one zero, their energies agreed within 0.13 meV per atom in nine of ten, but about one magnetic run in fifty ended in another state."}, "notes": ["A learned potential took the relaxation's first steps, and DFT finished it. No distortion of lower symmetry was looked for, except any that an order of spins or orbitals brings, so the crystal may be unstable against one.", "The hull is built from a list of measured and predicted phases of these elements, in the same method. Most of those were relaxed by a learned potential and then loosely by DFT, which in a few left the potential's cell as it was.", "The energies of the metals with a U, and of O₂, F₂ and Cl₂, each have a shift that is fitted to measured formation enthalpies.", "Our list of phases has no other structure of this formula, so none was compared.", "Its gap is called direct or indirect in the zone of the magnetic cell, which is twice as large as the crystal's primitive cell and folds its bands.", "In our tests on five chlorides and bromides, the gap in r²SCAN with a U was up to 1.5 eV too narrow.", "r²SCAN+U+rVV10 can choose the wrong magnetic order, or give one to a crystal that really has none.", "A U can give moments to a compound with one d electron that really has none, as it does the metal SrVO₃, and VO₂, whose ions really pair."], "caution": "Some of these results are doubtful; see the notes after them.", "structure": {"cell": {"a": 12.783, "b": 3.719, "c": 7.018, "beta": 106.34}, "sites": [["V", "4c", 0.0007, 0, 0.2415], ["O", "4c", 0.0012, 0.4376, 0.243], ["Br", "4c", 0.1423, 0.9263, 0.5745], ["Cl", "4c", 0.1356, 0.9275, 0.0679]], "relaxed_in": "r²SCAN+U+rVV10 (U = 1 eV on V)", "before_relaxation": {"source": "a calculated one, made by putting other elements into a structure from the Materials Project or the Crystallography Open Database and relaxing it with the learned potential PET-OMat", "space_group": "C2", "cell": {"a": 15.349, "b": 3.704, "c": 7.167, "beta": 104.81}, "sites": [["V", "4c", 0, 0, 0.2446], ["O", "4c", 0, 0.4636, 0.2466], ["Br", "4c", 0.1218, 0.9561, 0.5665], ["Cl", "4c", 0.1128, 0.9564, 0.0617]]}}, "values": {"formation_energy_eV_per_atom": -1.616, "energy_above_hull_meV_per_atom": 1, "band_gap_eV": 1.86, "gap_is_direct": false, "least_direct_gap_eV": 1.87, "density_g_per_cm3": 3.78, "volume_Å3_per_atom": 20.01, "magnetic_order": "antiferromagnetic", "kind_of_order_is_decided_in_this_method": true, "net_moment_μB_per_formula_unit": 0.0, "dimensions_of_bonding": 2, "is_polar": true, "nearest_neighbours_Å": {"V–O": 1.63, "V–Cl": 2.39, "V–Br": 2.53}, "neighbours": {"V": "2 O at 1.63 and 2.09 Å (179° apart), 2 Cl at 2.39 Å and 2 Br at 2.53 and 2.54 Å [VO₂Cl₂Br₂ octahedron, uneven bonds, angles 84 to 97°]", "O": "2 V at 1.63 and 2.09 Å (179° apart)", "Br": "2 V at 2.53 and 2.54 Å (92° apart)", "Cl": "2 V at 2.39 Å (90° apart)"}, "shortest_distances_of_other_pairs_Å": {"V–V": 3.38}, "lowest_mixture_of_other_formulas": [{"formula": "VOBr2", "space_group": "Imm2", "share_of_atoms": 0.5, "formation_energy_eV_per_atom": -1.473, "structure_is_by_analogy": true}, {"formula": "VOCl2", "space_group": "C2/c", "share_of_atoms": 0.5, "formation_energy_eV_per_atom": -1.762, "structure_is_from": "the Materials Project"}], "energy_above_that_mixture_meV_per_atom": 1}, "notes_on_the_results": {"notes": ["Through its 2 O, 2 Br and 2 Cl, V shares edges with 2 V, and corners with 2 V (V–O–V 179°).", "The strongest bonds, judged by their lengths, form layers, and the shortest contact between those is Br–Br at 3.71 Å.", "The formation energy is relative to V's fitted energy, O₂'s fitted energy, solid Br₂ and Cl₂'s fitted energy.", "Occupations of the d shells' natural orbitals, out of 1 for each spin, with U = 1 eV on V: V, majority 0.99, 0.37, 0.31 × 2, 0.29 and minority 0.32, 0.28, 0.22 × 2, 0.06.", "The electrons with a U may settle in several states, and this is the lowest that a search found in this cell."]}, "run_times": {"relaxation_and_ground_state": ["r²SCAN+U+rVV10 single point, 17 runs: from 6 s (8 atoms, 36 k-points, light settings) to 29 s (8 atoms, 96 k-points, spin-polarised, light settings) on 4 vCPUs (Intel Xeon), summing to 4.8 min.", "r²SCAN+U+rVV10 single point, 6 runs (spin-polarised, light settings): from 12 s (32 atoms, 16 k-points) to 24 s (8 atoms, 96 k-points) on 16 vCPUs, summing to 1.7 min.", "r²SCAN+U+rVV10 search for the lowest filling of the orbitals, 2 runs (spin-polarised, light settings): 22 s (8 atoms, 15 k-points) and 27 s (16 atoms, 12 k-points) on 4 vCPUs (Intel Xeon).", "r²SCAN+U+rVV10 relaxation, 9 runs (spin-polarised): from 8 s (8 atoms, 72 k-points, 2 steps) to 2.4 min (16 atoms, 36 k-points, 10 steps) on 16 vCPUs, summing to 5.5 min.", "r²SCAN+U+rVV10 single point with band energies, 3 runs (16 atoms, 120 k-points, spin-polarised): from 25 s (bands at 11 k-points) to 94 s (bands at 99 k-points) on 16 vCPUs (Intel Xeon), summing to 2.4 min.", "Together these used 2.9 vCPU-hours."]}}